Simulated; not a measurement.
{"material": "amorphous Al₅₄Si₄₆ oxide", "family": "amorphous high-κ oxides", "design": {"base": "Al", "second": "Si", "second_percent": 46, "third": null, "third_percent": 0, "fourth": null, "fourth_percent": 0, "nitrogen": 0}, "nominal_atomic_percent": {"Al": 19.78, "O": 63.37, "Si": 16.85}, "method": "One cell of this glass, which learned potentials quenched from the melt and DFT then relaxed. One cell's values scatter about the glass's. Springs kept the hot anions from pairing. So fast a quench leaves more disorder than a real glass has, and the composition may really crystallise or unmix. VASP then calculated the cells in r²SCAN+rVV10 at one k-point, without spin. A cell counts as relaxed if no force is over 0.15 eV/Å. A learned potential proposes how the ions follow a strain or a field, and directions in which it slides are pinned. That can leave one cell's modulus a fifth too high. The moduli are Voigt's averages, an upper bound. Neighbours are counted within 1.32 times the cation's usual distance to its three nearest anions, and their means are over the cations. The mean bond length averages each kind of bond's median. The formation energy is from the elements' crystals and molecules, whose runs had their own cutoff and k-meshes, with no correction. The electrons' responses are plain r²SCAN's. The spectrum is of independent electrons on a finer mesh, with the empty bands raised by HSE06's shift. Tauc's line is fitted where α is 30,000 to 200,000 per cm, and no gap is given where it ends well below the cells' lowest transitions. The index is at 633 nm, from ε∞ in a finite field, with that spectrum's dispersion.", "check_against_measurements": {"summary": "Against measurements on dense films and bulk glasses of oxides and oxynitrides, this method's mean error, and its root-mean-square error in a change, were: density 1% low and 5% (45 cases); Young's modulus 18% low and 21% (29 cases); index 1% high and 3% (34 cases); dielectric constant κ 3% low and 37% (76 cases); Tauc gap 13% low and 23% (31 cases, and 1 with no value). Over amorphous materials of all sorts, they were 1% high and 2% for 50 bond lengths, and 1% high and 13% for 53 coordination numbers. No formation energy or thermal conductivity was compared.", "properties": {"density": {"bar": "met", "least_change_taken_as_resolved": "12%"}, "Young's modulus": {"bar": "missed, with an error in a change of 21% (23% among films), against a bar of 11% and 64% for predicting no change", "least_change_taken_as_resolved": "26%"}, "refractive index": {"bar": "missed, with an error in a change of 4.1% among films, against a bar of 3.5% and 19% for predicting no change", "least_change_taken_as_resolved": "7%"}, "dielectric constant κ": {"bar": "missed, with an error in a change of 37% (45% among films), against a bar of 15% and 90% for predicting no change", "least_change_taken_as_resolved": "57%"}, "Tauc gap": {"bar": "missed, with an error in a change of 23%, against a bar of 9% and 39% for predicting no change", "least_change_taken_as_resolved": "26%"}, "mean bond length": {"bar": "missed, with an error in a change of 2.7% among films, against a bar of 2% and 22% for predicting no change", "least_change_taken_as_resolved": "4%"}, "mean coordination number": {"bar": "missed, with an error in a change of 13% (15% among films), against a bar of 10% and 69% for predicting no change", "least_change_taken_as_resolved": "17%"}}}, "atoms_in_the_cell": {"Al": 20, "O": 64, "Si": 17}, "density_g_per_cm3": 2.59, "youngs_modulus_gpa": 81.921, "mean_coordination": 4.162, "mean_bond_length_angstrom": 1.713, "formation_energy_ev_per_atom": -3.038, "bulk_modulus_gpa": 47.506, "shear_modulus_gpa": 33.779, "failures": [], "structure_from_the_learned_potential": {"cubic_cell_side_angstrom": 11.039, "positions_angstrom": {"Al": [[6.795, 5.099, 9.751], [8.417, 6.471, 8.132], [5.694, 10.317, 6.281], [0.148, 6.098, 2.622], [10.195, 3.235, 3.269], [7.239, 8.187, 10.358], [8.058, 5.504, 1.802], [3.969, 7.808, 4.615], [1.129, 8.885, 2.297], [2.509, 5.455, 4.892], [5.042, 1.528, 1.436], [9.108, 9.082, 3.757], [4.904, 2.528, 9.489], [1.66, 1.845, 9.771], [9.683, 1.032, 10.162], [5.519, 5.576, 4.076], [2.832, 3.031, 0.905], [5.328, 8.742, 8.338], [2.738, 0.721, 3.1], [0.246, 0.102, 7.642]], "O": [[6.899, 0.373, 5.884], [9.974, 7.125, 8.035], [6.7, 10.628, 3.45], [9.968, 3.409, 7.533], [6.246, 4.073, 4.36], [5.918, 1.192, 9.058], [10.367, 0.269, 0.52], [8.425, 4.888, 8.922], [10.352, 1.006, 6.511], [10.544, 9.684, 8.178], [6.357, 8.121, 0.768], [6.224, 2.501, 2.236], [4.347, 2.537, 0.1], [6.309, 9.543, 9.573], [7.961, 8.182, 4.706], [11.022, 4.842, 9.434], [7.289, 5.282, 0.329], [7.693, 6.381, 6.586], [1.534, 1.696, 0.525], [4.119, 6.805, 1.066], [0.053, 4.449, 2.471], [0.929, 6.25, 4.409], [2.034, 6.129, 10.595], [1.949, 10.808, 7.364], [8.189, 0.202, 9.965], [8.724, 9.02, 2.092], [4.539, 10.337, 7.63], [10.857, 1.766, 2.624], [4.11, 7.558, 8.328], [5.909, 0.302, 0.493], [3.43, 2.057, 2.258], [6.386, 6.198, 2.606], [8.913, 8.055, 10.645], [2.185, 1.278, 4.602], [5.553, 4.088, 9.17], [9.45, 2.773, 10.126], [0.076, 8.674, 0.942], [1.434, 10.727, 2.253], [8.412, 4.04, 2.804], [0.284, 8.328, 6.106], [3.813, 6.087, 3.871], [2.283, 8.538, 4.053], [1.298, 2.62, 6.75], [0.222, 1.093, 9.147], [2.932, 3.846, 5.201], [10.892, 8.416, 3.604], [9.572, 6.601, 1.833], [4.978, 8.372, 2.948], [6.412, 8.757, 6.878], [2.337, 5.436, 8.142], [2.127, 3.544, 10.04], [1.505, 7.877, 8.259], [6.924, 6.932, 9.133], [3.231, 1.353, 9.052], [4.718, 9.604, 4.956], [9.116, 10.656, 4.421], [1.611, 7.005, 1.983], [10.417, 3.271, 4.974], [7.962, 1.948, 4.107], [2.738, 4.617, 1.57], [5.607, 7.002, 5.185], [3.766, 1.612, 6.569], [2.882, 6.916, 6.063], [4.221, 10.873, 2.672]], "Si": [[0.411, 0.863, 1.48], [2.659, 6.105, 1.05], [9.591, 8.204, 1.037], [9.74, 3.898, 9.041], [3.334, 0.472, 7.66], [0.934, 7.882, 4.757], [5.48, 7.309, 1.752], [7.743, 0.399, 4.512], [1.581, 4.996, 9.53], [2.544, 2.368, 5.72], [6.601, 0.161, 10.087], [5.268, 9.944, 3.412], [7.107, 3.122, 3.38], [7.019, 7.575, 5.824], [0.004, 8.252, 7.741], [10.705, 2.559, 6.366], [2.737, 6.974, 7.755]]}}, "structure_relaxed_by_dft": {"cubic_cell_side_angstrom": 10.937, "positions_angstrom": {"Al": [[6.644, 5.05, 9.664], [8.361, 6.434, 8.051], [5.645, 10.186, 6.323], [0.156, 6.067, 2.592], [10.111, 3.246, 3.227], [7.243, 8.207, 10.305], [7.969, 5.468, 1.789], [3.934, 7.75, 4.568], [1.174, 8.804, 2.251], [2.465, 5.403, 4.831], [4.966, 1.467, 1.459], [9.038, 8.985, 3.655], [4.782, 2.483, 9.381], [1.619, 1.83, 9.668], [9.552, 1.009, 10.08], [5.428, 5.468, 4.04], [2.801, 3.01, 0.904], [5.516, 8.287, 8.307], [2.706, 0.715, 3.121], [0.172, 0.15, 7.541]], "O": [[6.85, 0.346, 5.899], [9.93, 7.038, 7.957], [6.717, 10.495, 3.457], [9.853, 3.485, 7.486], [6.204, 3.999, 4.361], [5.861, 1.198, 8.947], [10.252, 0.251, 0.529], [8.274, 4.89, 8.882], [10.177, 1.089, 6.436], [10.371, 9.631, 8.094], [6.413, 8.078, 0.828], [6.184, 2.403, 2.251], [4.307, 2.49, 0.115], [6.236, 9.431, 9.463], [7.909, 7.986, 4.526], [10.852, 4.812, 9.479], [7.159, 5.301, 0.32], [7.663, 6.273, 6.506], [1.484, 1.715, 0.519], [4.13, 6.798, 0.974], [0.082, 4.419, 2.374], [0.898, 6.188, 4.365], [2.029, 6.113, 10.46], [1.865, 10.74, 7.271], [8.09, 0.131, 9.884], [8.738, 9.036, 1.97], [4.449, 10.173, 7.585], [10.742, 1.739, 2.649], [4.11, 7.339, 8.235], [5.795, 0.24, 0.481], [3.362, 2.06, 2.278], [6.325, 6.116, 2.601], [8.909, 7.942, 10.459], [2.121, 1.243, 4.619], [5.393, 4.072, 9.063], [9.246, 2.738, 10.056], [0.175, 8.58, 0.85], [1.439, 10.632, 2.23], [8.346, 3.994, 2.764], [0.252, 8.298, 6.03], [3.753, 6.038, 3.801], [2.27, 8.5, 3.989], [1.275, 2.638, 6.744], [0.161, 1.119, 9.057], [2.924, 3.812, 5.165], [10.8, 8.31, 3.513], [9.482, 6.563, 1.791], [4.937, 8.307, 2.924], [6.433, 8.617, 6.786], [2.166, 5.4, 7.999], [2.114, 3.522, 9.913], [1.525, 7.903, 8.177], [6.788, 6.978, 9.008], [3.185, 1.31, 8.989], [4.697, 9.501, 4.947], [9.089, 10.484, 4.468], [1.64, 6.953, 1.965], [10.356, 3.373, 4.929], [7.96, 1.914, 4.119], [2.777, 4.602, 1.532], [5.547, 6.892, 5.14], [3.745, 1.601, 6.547], [2.818, 6.894, 5.973], [4.233, 10.828, 2.691]], "Si": [[0.395, 0.86, 1.483], [2.674, 6.082, 1.007], [9.584, 8.14, 0.957], [9.584, 3.888, 9.01], [3.295, 0.408, 7.596], [0.929, 7.827, 4.705], [5.467, 7.254, 1.738], [7.734, 0.37, 4.555], [1.518, 4.963, 9.439], [2.519, 2.348, 5.713], [6.492, 0.135, 9.973], [5.264, 9.861, 3.418], [7.069, 3.052, 3.379], [6.993, 7.448, 5.701], [0.006, 8.222, 7.666], [10.589, 2.632, 6.319], [2.688, 6.914, 7.661]]}}, "run_times": ["melt and quench on the learned potential PET-MAD-S 1.6 (with VASP's single points, to correct its pressure), 6 runs (101 atoms): 6,151 to 7,546 s each on 4 vCPUs (AMD EPYC).", "r²SCAN+rVV10 relaxation in VASP, 6 runs (101 atoms): 190 to 392 s each on 16 vCPUs (AMD EPYC, Intel Xeon).", "r²SCAN response to a field in VASP, 4 runs (101 atoms): 513 to 1,297 s each on 16 vCPUs (AMD EPYC, Intel Xeon).", "r²SCAN+rVV10 force constants in VASP, 4 runs (101 atoms): 355 to 658 s each on 16 vCPUs (AMD EPYC).", "r²SCAN+rVV10 elastic constants in VASP, 5 runs (101 atoms): 469 to 1,072 s each on 16 vCPUs (AMD EPYC, Intel Xeon).", "HSE06 levels in VASP, 4 runs (101 atoms): 97 to 176 s each on 16 vCPUs (AMD EPYC, Intel Xeon).", "r²SCAN optical spectrum in VASP, 4 runs (101 atoms): 340 to 566 s each on 16 vCPUs (AMD EPYC).", "r²SCAN+rVV10 elastic constants in VASP, with no result: 901 s on 16 vCPUs (AMD EPYC)."]}